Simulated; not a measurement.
{"formula": "Nb2Rh2GaSb", "space_group": "I-42d", "property": "relaxed structure and formation energy", "method": {"name": "r²SCAN", "program": "dft", "known_error": "On alloys and other crystals with few anions or none in our tests, it missed measured formation enthalpies by 0.05 eV per atom and volumes by 1.5% on average. Its competing phases and elements may have used one too. Put on one zero, their energies agreed within 0.13 meV per atom in nine of ten, but about one magnetic run in fifty ended in another state."}, "notes": ["A learned potential took the relaxation's first steps, and DFT finished it. No distortion of lower symmetry was looked for, except any that an order of spins or orbitals brings, so the crystal may be unstable against one.", "The values with spin–orbit coupling rest on a further run, with no atom moved. All the others leave it out.", "The hull is built from a list of measured and predicted phases of these elements, in the same method. Most of those were relaxed by a learned potential and then loosely by DFT, which in a few left the potential's cell as it was.", "In our tests the cohesive energies of 22 transition metals missed by 0.4 eV per atom on average, and a compound carries its elements' errors in proportion.", "Our list of phases has no other structure of this formula, so none was compared.", "In an intermetallic compound, boride, carbide or silicide of a transition metal, the gap in r²SCAN can be too wide as well as too narrow."], "caution": "Some of these results are doubtful; see the notes after them.", "values": {"formation_energy_eV_per_atom": -0.616, "energy_above_hull_meV_per_atom": 3, "cohesive_energy_eV_per_atom": 5.47, "band_gap_eV": 0.51, "gap_is_direct": true, "least_direct_gap_eV": 0.51, "density_g_per_cm3": 8.68, "volume_Å3_per_atom": 18.58, "magnetic_order": "none", "formation_energy_with_spin_orbit_eV_per_atom": -0.614, "band_gap_with_spin_orbit_eV": 0.51, "least_direct_gap_with_spin_orbit_eV": 0.51, "dimensions_of_bonding": 3, "is_polar": false, "nearest_neighbours_Å": {"Nb–Rh": 2.57, "Rh–Ga": 2.61, "Rh–Sb": 2.64}, "neighbours": {"Nb": "4 Rh (2 at 2.57 and 2 at 2.68 Å), 3 Ga (1 at 2.96 and 2 at 3.04 Å) and 3 Sb (2 at 3.04 and 1 at 3.10 Å)", "Rh": "4 Nb (2 at 2.57 and 2 at 2.68 Å), 2 Ga at 2.61 Å and 2 Sb at 2.64 Å", "Ga": "4 Rh at 2.61 Å and 6 Nb (2 at 2.96 and 4 at 3.04 Å)", "Sb": "4 Rh at 2.64 Å and 6 Nb (4 at 3.04 and 2 at 3.10 Å)"}, "lowest_mixture_of_other_formulas": [{"formula": "NbRhGa", "space_group": "P6_3/mmc", "share_of_atoms": 0.455, "formation_energy_eV_per_atom": -0.63, "structure_is_from": "OQMD"}, {"formula": "Nb4Rh5Sb5", "space_group": "I-4", "share_of_atoms": 0.424, "formation_energy_eV_per_atom": -0.632, "structure_is_from": "OQMD"}, {"formula": "Nb3Sb", "space_group": "Pm-3n", "share_of_atoms": 0.061, "formation_energy_eV_per_atom": -0.364, "structure_is_from": "the Materials Project"}, {"formula": "Rh2NbGa", "space_group": "I4/mmm", "share_of_atoms": 0.061, "formation_energy_eV_per_atom": -0.687, "structure_is_from": "Alexandria"}], "energy_above_that_mixture_meV_per_atom": 3}, "structure": {"cell": {"a": 6.069, "c": 12.111}, "sites": [["Nb", "8c", 0, 0, 0.2441], ["Rh", "8d", 0.2461, 0.25, 0.125], ["Ga", "4a", 0, 0, 0], ["Sb", "4b", 0, 0, 0.5]], "relaxed_in": "r²SCAN", "before_relaxation": {"source": "a calculated one from the Open Quantum Materials Database", "space_group": "I-42d", "cell": {"a": 6.106, "c": 12.195}, "sites": [["Nb", "8c", 0, 0, 0.2443], ["Rh", "8d", 0.2467, 0.25, 0.125], ["Ga", "4a", 0, 0, 0], ["Sb", "4b", 0, 0, 0.5]]}}, "notes_on_the_results": {"notes": ["With a gap as narrow as this crystal's, r²SCAN can put the wrong valley lowest, as it does in Ge.", "The formation energy is relative to bcc Nb, fcc Rh, α-Ga and rhombohedral Sb.", "No moments survive from a start with parallel spins.", "The band gap is direct, at Γ."]}, "run_times": {"relaxation_and_ground_state": ["The learned potential PET-MAD, first guess at the structure, which DFT may not use (12 atoms): 13 s on 4 vCPUs (AMD EPYC).", "r²SCAN single point, 4 runs (12 atoms): from 12 s (75 k-points) to 19 s (6×6×6 k-mesh) on 4 vCPUs (AMD EPYC), summing to 64 s.", "r²SCAN relaxation (12 atoms, 75 k-points, 5 steps): 17 s on 4 vCPUs (AMD EPYC).", "r²SCAN single point with band energies, 2 runs (12 atoms, 5×5×5 k-mesh): 14 s (bands at 3 k-points) and 42 s (bands at 70 k-points) on 4 vCPUs (AMD EPYC).", "r²SCAN+SOC single point with band energies (12 atoms, 75 k-points, bands at 8 k-points): 20 s on 16 vCPUs (AMD EPYC).", "Together these used 15 vCPU-minutes."]}}